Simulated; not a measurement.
{"what": "One Ar atom of 50 eV hits α-cristobalite SiO₂(101) with 4.9 Si–H per nm², along the normal, as an ion from a plasma would", "aimed_at": "point 1 of an evenly scattered sequence", "series": "Other records change one of the energy, the projectile, the angle, the aim and the surface.", "method": "Born–Oppenheimer dynamics on r²SCAN forces from plane-wave PAW DFT in VASP, at a cutoff of 400 eV, with the PAW files O_GW_new, Si_GW, H_GW and Ar_GW, the Γ point, Gaussian smearing of 0.08 eV and no dipole correction. Our script moved the atoms by velocity Verlet, with a varying time step. The slab was relaxed in r²SCAN, to forces of 0.03 eV/Å, and starts at rest, with no thermal or zero-point motion. The Ar arrives as a neutral atom with 50 eV far from the surface, and stands for an ion that has been neutralised on its way in. The atoms at the slab's back are on weak springs, with friction and a mass of at least 16 daltons, so that they take up the shock as a deep solid would. Atoms over 5.1 Å to the side of the first contact have a weaker friction, which takes up what would have spread sideways, unless the projectile has touched them or they're off their sites. Spin-polarised states are tried as atoms come loose. They're also tried every 70 steps while a bond is broken. From 63 fs on, up to 32 more trials come every four steps while a recoil of B, C, N, O, S, Se, Mo or W that has been torn from its bonds has no moment, or has come back with a high spin (when a lower one is tried), and up to 20 of them every ten steps while a bond is broken and there's no spin. A torn recoil counts as loose. If a trial's state is lower, and the atom or group that gains the moment is loose, that gets the difference back as motion, having been pulled back by too high a state. Otherwise the difference is lost. Whatever comes clear of the slab is taken out of the cell, and its energy is corrected for the rest of its way by calculating it and the slab apart. The run ends 60 fs after the last atom had 1 eV or was on its way out, or at a limit of time or steps. It goes on for up to 510 fs after the hardest collision while a halogen, or a projectile heavier than He, is driven in and most of the energy is potential, since it may then rebound. If a bond has changed, an atom other than H is over 2 Å from its place, or the slab has gained or lost an atom, it's then relaxed with its back held, which is a sudden quench.", "surface": "The slab was cut from the bulk crystal, with two sheets of tetrahedra. Its lowest layers are held at the bulk's places, and their cut bonds are capped with H. Its top was annealed with the learned potential PET-MAD-S 1.6, and r²SCAN+rVV10 then chose among several forms. For this impact it was thickened by 4.0 Å of its crystal. The cell is Si₄₈O₈₈H₁₆, over 163 Å², and 12.1 Å thick. Here only 40 atoms count as its back, and the rest are free.", "known_errors": "This is one trajectory, and no yield or mean. The first collision changes smoothly with the aim and the energy, but what leaves and what damage stays can change wholly with a shift of a few tenths of an Å, as a real surface's vibrations would bring. The surface is undamaged, where one under a plasma is soon disordered. The electrons stay in their ground state, so an ion's neutralisation energy and any heating of the electrons are left out. Along the part of its path that lies no more than 1 Å outside the slab, Lindhard and Scharff's formula puts the projectile's loss to them at 2.1 eV (4% of its energy), which is only a rough guide for so slow an atom, and ignores the slab's gap, which should lessen it. The usual cells' sizes and frictions were tested with the learned potential NEP89 and a ZBL repulsion, on 780 impacts of Ar at 25 to 75 eV on 13 surfaces, against cells of about 800 to 1,500 atoms, which for the amorphous ones were wider but no deeper. The projectile's fate was the same in 97%, and the energy that it kept differed by a mean 0.4% of the impact's. Where either cell lost an atom off its top, both lost as many in about 70%. The counts of broken bonds differed by 28% of their mean. This sort of impact hasn't been checked against measurements.", "doubts": ["Some of these results are doubtful; see the notes after them."], "depths": "Depths count down from the host's top, which is the highest atom of its own elements in the slab at rest, outside any loose molecule, and are negative above that. Bonds are judged by distance.", "first_atoms_near_the_line_of_flight_in_r²SCAN": [{"atom": "H", "depth_Å": -0.83, "off_the_line_by_Å": 0.66, "bonded_to": "1 Si", "its_shortest_bond_Å": 1.47, "Bader_charge_e": -0.66}, {"atom": "Si", "depth_Å": 0.54, "off_the_line_by_Å": 1.16, "bonded_to": "3 O and 1 H", "its_shortest_bond_Å": 1.47, "Bader_charge_e": 3.08}, {"atom": "O", "depth_Å": 1.58, "off_the_line_by_Å": 0.25, "bonded_to": "2 Si", "its_shortest_bond_Å": 1.62, "Bader_charge_e": -1.61}, {"atom": "Si", "depth_Å": 1.54, "off_the_line_by_Å": 1.74, "bonded_to": "4 O", "its_shortest_bond_Å": 1.61, "Bader_charge_e": 3.23}], "outcome_in_r²SCAN": "The Ar is still trapped at the end, and once relaxed lies 2.0 Å beneath the host's top, 2.49 Å from the nearest Si. Knocked off the top: H. Once relaxed, atoms of the slab that have moved by over 1 Å: 1 Si and 3 O (the deepest began 6.5 Å beneath the host's top), of which 2 took a like atom's place. The furthest move is 5.60 Å. Bonds between its remaining atoms that are broken: 3 Si–O. New ones: 3 Si–O (1.60 to 1.80 Å).", "the_trajectory_in_r²SCAN": {"fs": 526, "steps": 400, "the_projectile's_greatest_depth_Å": 2.6, "its_closest_approaches_Å": {"H": 1.36, "O": 1.58, "Si": 1.65}, "falls_to_a_lower_electronic_state": ["0.01 eV at 25 fs, of which 0.01 went back into motion"], "what_came_clear": [{"what": "H", "through": "the top", "clear_after_fs": 42, "from_depths_Å": [-0.8], "kinetic_energy_far_away_eV": 3.18, "degrees_from_the_normal": 51, "cost_of_the_rest_of_its_way_when_taken_out_eV": 0.01}], "greatest_kinetic_energy_of_one_of_the_slab's_atoms_eV": {"Si": {"in_the_trajectory": 3.89, "from_a_head-on_collision_of_two_free_atoms": 48.48}, "O": {"in_the_trajectory": 14.16, "from_a_head-on_collision_of_two_free_atoms": 40.84}, "H": {"in_the_trajectory": 4.87, "from_a_head-on_collision_of_two_free_atoms": 4.8}}, "where_the_energy_is_at_the_end_eV": {"the_motion_of_all_that_left": 3.18, "the_motion_of_all_that_stayed": 6.61, "potential_energy": 18.61, "taken_up_by_friction": 22.12, "lost_in_changes_of_electronic_state": 0.0, "lost_by_the_total's_error": -0.52}, "some_steps": {"columns": ["fs", "the projectile's depth, Å", "its kinetic energy, eV", "its nearest atom, Å", "the slab's kinetic energy, eV", "the potential energy, eV"], "rows": [[0.8, -3.71, 50.0, "H 2.96", 0.0, 0.0], [5.0, -3.06, 49.85, "H 2.34", 0.0, 0.13], [9.2, -2.42, 48.9, "H 1.79", 0.05, 1.02], [13.4, -1.78, 45.12, "H 1.43", 0.37, 4.46], [17.8, -1.16, 38.71, "H 1.55", 4.78, 6.46], [22.6, -0.53, 34.72, "Si 1.87", 5.8, 9.43], [27.8, 0.09, 23.3, "O 1.65", 8.33, 18.32], [29.3, 0.23, 19.2, "O 1.59", 10.52, 20.24], [87.5, 2.02, 1.72, "O 2.43", 12.97, 31.73], [234.5, 1.45, 0.32, "O 2.35", 10.74, 26.89], [356.0, 0.81, 0.2, "Si 2.33", 7.87, 23.69], [518.0, 1.66, 0.24, "Si 2.64", 5.29, 19.9]]}}, "the_hardest_collision": {"about": "The step with the greatest force on the projectile, before anything had left. Its potential energy counts from the slab at rest and the projectile far away, and is a single point in each method on r²SCAN's structures.", "fs": 29.3, "depth_Å": 0.23, "nearest_atom": "O", "distance_Å": 1.59, "r²SCAN_force_eV_per_Å": 31.0, "the_projectile's_kinetic_energy_eV": 19.2, "potential_energy_eV": {"r²SCAN": 20.24, "r²SCAN+rVV10": 20.02, "PBEsol": 19.26, "RPBE": 20.67}, "the_methods'_spread": "1.41 eV, which is 3% of the impact's energy"}, "afterwards": {"about": "The slab was relaxed in r²SCAN to forces of 0.06 eV/Å, which can leave a few tenths of an eV of strain. The lasting energy is that of this slab, and of each atom or group that was taken out, relaxed and at rest, over the untouched slab's and the free projectile's. The other methods' are single points on r²SCAN's structures.", "lasting_energy_eV (negative is downhill)": {"r²SCAN": 13.23, "r²SCAN+rVV10": 13.03, "PBEsol": 12.43, "RPBE": 12.9}, "methods_on_its_sign": "they agree", "starting_places_with_no_like_atom_within_1_Å": "1 Si, 1 O and 1 H", "net_moment_before_and_after_μB": [0.0, 1.0], "the_projectile's_place": "-0.05 -0.32 -2.03", "the_furthest_moves_of_over_1_Å": ["O from 0.25 -0.01 -1.58 to 1.77 -2.14 -6.54", "O from 1.70 -2.02 -6.50 to 3.90 -2.78 -5.35", "Si from -0.35 -1.11 -0.54 to -1.01 -1.94 0.64", "O from 3.79 -2.52 -4.91 to 3.74 -1.54 -3.80"]}, "starting_structure": {"about": "36 atoms at and beneath the first contact, relaxed in r²SCAN. All places are in Cartesian Å, with x and y from the aim, and z from the host's top. The line of flight crosses x = y = 0 at z = 3.31.", "cell": [[12.857, 0.0, 0.0], [-2.052, 12.692, 0.0], [0.0, 0.0, 26.1]], "r²SCAN_gap_on_these_k-points_eV": 6.92, "atoms": ["H 3.41 -0.02 1.29", "H -0.32 3.15 1.29", "H -0.33 -0.57 0.83", "H -4.06 2.60 0.83", "H 3.40 -3.74 0.83", "O -4.30 -1.59 0.00", "O -0.58 -4.76 0.00", "O 1.10 4.76 0.00", "O 4.83 1.58 0.00", "Si 3.56 0.57 -0.04", "Si -0.17 3.75 -0.04", "O 2.20 1.39 -0.40", "O -1.53 4.57 -0.40", "Si -4.08 2.06 -0.54", "Si -0.35 -1.11 -0.54", "O 0.56 -2.45 -0.59", "O -3.17 0.72 -0.59", "O -1.85 -1.52 -0.99", "O 1.88 -4.69 -0.99", "Si -3.32 -0.83 -1.04", "Si 0.41 -4.01 -1.04", "O 0.03 2.61 -1.19", "O 3.75 -0.57 -1.19", "Si 1.04 1.40 -1.54", "Si 4.77 -1.78 -1.54", "O 0.25 -0.01 -1.58", "O -3.48 3.16 -1.58", "O 3.98 -3.19 -1.58", "O -3.93 -0.97 -2.53", "O -0.20 -4.15 -2.53", "O 1.68 1.64 -3.01", "O -2.39 0.60 -3.95", "O 1.34 -2.57 -3.95", "Si 1.58 1.06 -4.51", "O 2.48 -0.27 -4.66", "O 0.06 0.66 -4.91"]}, "notes_on_the_results": {"doubts": ["The run reached its limit of steps at 526 fs, so more might yet have happened."]}, "run_times": ["r²SCAN relaxation in VASP (152 atoms): 2,424 s on 32 vCPUs (Intel Xeon).", "single points of a free atom or molecule in VASP, in several spin states (r²SCAN), 2 runs (1 atoms): 30 to 32 s each on 16 vCPUs (AMD EPYC).", "a leg of a r²SCAN trajectory in VASP, 10 runs (153 atoms): 6,368 to 7,609 s each on 32 vCPUs (AMD EPYC, Intel Xeon).", "single points in VASP (r²SCAN, r²SCAN+rVV10, PBEsol, RPBE), 3 runs (152 to 153 atoms): 221 to 1,069 s each on 32 vCPUs (AMD EPYC).", "single points of a free atom or molecule in VASP, in several spin states (r²SCAN, r²SCAN+rVV10, PBEsol, RPBE), 2 runs (1 atoms): 54 to 65 s each on 16 vCPUs (AMD EPYC).", "r²SCAN relaxation in VASP, after an impact (152 atoms): 2,886 s on 32 vCPUs (AMD EPYC).", "r²SCAN single point in VASP, with Bader's charges by critic2 (152 atoms): 239 s on 32 vCPUs (AMD EPYC)."]}